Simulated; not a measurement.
{"formula": "CsGaAl2I8", "space_group": "R-3", "property": "electric field gradients and quadrupole couplings", "method": {"name": "r²SCAN+rVV10", "program": "dft", "known_error": "In our tests on 74 crystals, 83 quadrupole couplings of various elements lay typically 10% from the measured ones, and within 25% four times in five, though small ones can be far off."}, "notes": ["The gradients are for atoms at rest. Vzz is the tensor's principal value of largest size. A coupling is the size of eQVzz/h, for the isotope's tabulated quadrupole moment Q (Stone, IAEA, INDC(NDS)-0833, 2021). A site's number counts its element's sites in the structure's order.", "Spin–orbit coupling is left out, which can move the gradients at and beside I. In our tests it moved some heavy elements' by next to nothing, and Bi's in Bi₂Se₃ by over half.", "The remaining notes are on the crystal's structure and ground state.", "The gap of a halide in r²SCAN+rVV10 is typically 25 to 35% too narrow, by our tests."], "values": {"sites": {"Cs": {"Vzz_1e21_V_per_m2": -0.9, "asymmetry": 0.0, "isotope": "133Cs", "quadrupole_coupling_size_MHz": 0.075, "highest_NQR_line_MHz": 0.016}, "Ga": {"Vzz_1e21_V_per_m2": -0.181, "asymmetry": 0.0, "isotope": "69Ga", "quadrupole_coupling_size_MHz": 0.747, "highest_NQR_line_MHz": 0.374}, "Al": {"Vzz_1e21_V_per_m2": -0.26, "asymmetry": 0.0, "isotope": "27Al", "quadrupole_coupling_size_MHz": 0.926, "highest_NQR_line_MHz": 0.278}, "I1": {"Vzz_1e21_V_per_m2": 44.1, "asymmetry": 0.0, "Vzz_axis": "along c (towards a neighbouring Al)", "isotope": "127I", "quadrupole_coupling_size_MHz": 733, "highest_NQR_line_MHz": 220}, "I2": {"Vzz_1e21_V_per_m2": 42.7, "asymmetry": 0.39, "Vzz_axis": "towards a neighbouring Al", "isotope": "127I", "quadrupole_coupling_size_MHz": 710, "highest_NQR_line_MHz": 207}}}, "structure": {"cell": {"a": 7.405, "c": 31.558}, "sites": [["Cs", "3a", 0, 0, 0], ["Ga", "3b", 0, 0, 0.5], ["Al", "6c", 0, 0, 0.2532], ["I", "6c", 0, 0, 0.3337], ["I", "18f", -0.0057, 0.3549, 0.4397]], "relaxed_in": "r²SCAN+rVV10", "starting_structure": "a calculated one from the Alexandria database"}, "ground_state": {"method": "r²SCAN+rVV10", "program": "dft", "energy_above_hull_meV_per_atom": 5, "magnetic_order": "none"}, "notes_on_the_results": {"notes": ["By Löwdin's projections, I1's p orbital along the axis of Vzz holds 1.53 electrons, and the two across it 1.86 each on average; I2's p orbital along the axis of Vzz holds 1.52 electrons, and the two across it 1.85 each on average. These counts move charge from anions to cations, so they compare only between sites with like neighbours, and to about 0.03 electron. In our tests such counts followed large changes of a gradient, but not always those of about 10%."]}, "run_times": {"this_property": ["r²SCAN+rVV10 single point with electric field gradients (12 atoms, 81 k-points): 47 s on 4 vCPUs (Intel Xeon).", "r²SCAN+rVV10 single point (12 atoms, 81 k-points): 52 s on 4 vCPUs (Intel Xeon).", "Together these used 6.6 vCPU-minutes."]}}